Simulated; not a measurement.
{"formula": "CdInPSe", "space_group": "R3m", "property": "a calculation that gave no result", "of": {"calculation": "a switching path"}, "method": {"name": "a switching path, for the crystal as relaxed in r²SCAN+rVV10", "program": "The DFT code for the ground state"}, "caution": "The crystal's structure or ground state is in some doubt; see the notes after the results.", "structure": {"cell": {"a": 4.211, "c": 20.953}, "sites": [["Cd", "3a", 0, 0, 0], ["In", "3a", 0, 0, 0.4903], ["P", "3a", 0, 0, 0.1207], ["Se", "3a", 0, 0, 0.6165]], "relaxed_in": "r²SCAN+rVV10", "starting_structure": "a calculated one, made by putting other elements into a structure from the Materials Project or the Crystallography Open Database and relaxing it with the learned potential PET-OMat"}, "ground_state": {"method": "r²SCAN+rVV10", "program": "dft", "energy_above_hull_meV_per_atom": 18, "magnetic_order": "none"}, "notes_on_the_results": {"notes": ["The polarisation would be the change from a reference, a non-polar structure halfway to the reversed crystal, and each one that DFT was given couldn't be relaxed, or changed too far as it relaxed. The search found only far references, which take a large shear, or a shift of over 1.2 Å for some atom or 0.56 Å as a root mean square. A real crystal may well not switch by so long a route.", "The remaining notes are on the crystal's structure and ground state.", "At its size, the gap in r²SCAN+rVV10 is typically 20 to 40% too narrow, by our tests, and can be under half the real one."]}, "run_times": {"this_calculation": ["r²SCAN+rVV10 relaxation (4 atoms, 192 k-points, 12 steps): 30 s on 4 vCPUs (AMD EPYC).", "r²SCAN+rVV10 relaxation, 2 runs (4 atoms, 5 steps): 12 s (2,304 k-points) and 14 s (500 k-points) on 16 vCPUs (AMD EPYC).", "Together these used 8.9 vCPU-minutes."]}}